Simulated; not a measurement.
{"formula": "MgNi2Al2", "space_group": "P4/mbm", "property": "electric field gradients and quadrupole couplings", "method": {"name": "r²SCAN", "program": "our DFT code", "known_error": "In our tests on 74 crystals, 83 quadrupole couplings of various elements lay typically 10% from the measured ones, and within 25% four times in five, though small ones can be far off."}, "notes": ["The gradients are for atoms at rest. Vzz is the tensor's principal value of largest size. A coupling is the size of eQVzz/h, for the isotope's tabulated quadrupole moment Q (Stone, IAEA, INDC(NDS)-0833, 2021).", "The gradient at Ni is less sure than the known error says. In our repeats of gradients over 0.3 × 10²¹ V/m² that passed our other checks, our DFT code's and VASP's sizes differed by over a quarter at 17 of 48 sites of Ni and 12 of 44 of Ir, against 4% of all others."], "caution": "Some of these results are doubtful; see the notes after them.", "values": {"sites": {"Mg": {"Vzz_1e21_V_per_m2": 2.75, "asymmetry": 0.0, "isotope": "25Mg", "quadrupole_coupling_size_MHz": 13.2, "highest_NQR_line_MHz": 3.97}, "Ni": {"Vzz_1e21_V_per_m2": -2.14, "asymmetry": 0.53, "isotope": "61Ni", "quadrupole_coupling_size_MHz": 8.39, "highest_NQR_line_MHz": 4.38}, "Al": {"Vzz_1e21_V_per_m2": 1.48, "asymmetry": 0.46, "Vzz_axis": "at right angles to c", "isotope": "27Al", "quadrupole_coupling_size_MHz": 5.23, "highest_NQR_line_MHz": 1.51}}}, "structure": {"cell": {"a": 6.932, "c": 2.802}, "sites": [["Mg", "2a", 0, 0, 0], ["Ni", "4g", 0.1443, 0.6443, 0], ["Al", "4h", 0.3516, 0.8516, 0.5]], "relaxed_in": "r²SCAN", "starting_structure": "a calculated one from the Alexandria database"}, "ground_state": {"method": "r²SCAN", "program": "our DFT code", "energy_above_hull_meV_per_atom": 81, "magnetic_order": "none"}, "notes_on_the_results": {"notes": ["By Löwdin's projections, Al's p orbital along the axis of Vzz holds 0.98 electrons, and the two across it 0.89 each on average. These counts move charge from anions to cations, so they compare only between sites with like neighbours, and to about 0.03 electron. In our tests an imbalance of under 0.2 electron followed the gradient poorly.", "At Mg and Ni, a coarser mesh of k-points may change the gradient by up to a quarter, or by 0.04 × 10²¹ V/m² where it is small."]}, "run_times": {"this_property": ["Our DFT code, r²SCAN single point with electric field gradients (10 atoms, 2,916 k-points): 14 s on 16 vCPUs (AMD EPYC).", "Our DFT code, r²SCAN single point with electric field gradients (10 atoms, 1,372 k-points): 23 s on 4 vCPUs (AMD EPYC).", "Our DFT code, r²SCAN single point (10 atoms, 600 k-points): 17 s on 4 vCPUs (AMD EPYC).", "Together these used 6.4 vCPU-minutes."]}}